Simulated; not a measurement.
{"formula": "BaEr2CoO5", "space_group": "Immm", "property": "magnetic ground state among collinear orders", "method": {"name": "r²SCAN+U (U = 2.3 eV on Co)", "program": "our DFT code", "known_error": "On oxides and halides with a U in our tests, it told rightly whether a magnet has a net moment or is an antiferromagnet in 158 of 184, missed measured ordered moments by 0.3 μB on average, and gave an order to 10 of 11 that really have none. Its competing phases and elements may have used any of our builds. Put on one zero, their energies agreed within 0.13 meV per atom in nine of ten, but about one magnetic run in fifty ended in another state."}, "notes": ["The moments are spins alone, and a site's is that within a sphere whose radius is about 0.4 of its atom's shortest bond.", "A label such as O2 counts that element's sites, in the structure's order.", "A real form can lie above another if it is made at high pressure or temperature. DFT can also misrank two forms, as r²SCAN puts rutile above anatase, and hcp Co above bcc.", "Er is calculated as trivalent, with its 4f electrons held in the core, so their moment and levels are left out. Its PAW file is pslibrary's, regenerated with an added f projector that was set by agreement with VASP.", "In our tests on oxides, the gap in r²SCAN with a U missed measured ones by 0.5 eV on average, and was about as often too wide as too narrow."], "caution": "Some of these results are doubtful; see the notes after them.", "structure": {"cell": {"a": 3.73, "b": 5.725, "c": 11.378}, "sites": [["Ba", "2a", 0, 0, 0], ["Er", "4j", 0.5, 0, 0.2963], ["Co", "2c", 0.5, 0.5, 0], ["O", "2d", 0.5, 0, 0.5], ["O", "8l", 0, 0.2405, 0.3478]], "relaxed_in": "r²SCAN+U (U = 2.3 eV on Co)", "starting_structure": "a measured one from the Crystallography Open Database"}, "values": {"magnetic_order_without_4f_moments": "antiferromagnetic", "kind_of_order_is_decided_in_this_method": true, "net_moment_without_4f_moments_μB_per_formula_unit": 0.0, "site_moments_without_4f_moments_μB": {"Co": [2.44, -2.44], "O2": [0.04, -0.04]}, "list_of_orders": [{"order": "the ground state's order (spins opposed in all of the Co–Co pairs at 3.74 Å, none at 5.73 Å and half at 6.64 Å)", "energy_meV_per_magnetic_atom": -61}, {"order": "spins opposed in all of the Co–Co pairs at 3.74 Å, all at 5.73 Å and half at 6.64 Å", "energy_meV_per_magnetic_atom": -61}, {"order": "spins opposed in half of the Co–Co pairs at 3.74 Å, all at 5.73 Å and half at 6.64 Å", "energy_meV_per_magnetic_atom": -31}, {"order": "spins opposed in half of the Co–Co pairs at 3.74 Å, none at 5.73 Å and 1/4 at 6.64 Å", "energy_meV_per_magnetic_atom": -31}, {"order": "parallel spins", "energy_meV_per_magnetic_atom": 0}]}, "ground_state": {"method": "r²SCAN+U", "program": "our DFT code", "energy_above_hull_meV_per_atom": 17}, "notes_on_the_results": {"notes": ["By their coarse meshes of k-points, the list's energies can be several meV off.", "The crystal lies 17 meV per atom above another structure of this formula, a measured one (COD 2002618) in space group Pnma.", "Spins are opposed in all of the Co–Co pairs at 3.73 Å. The spins form alternating (101) layers, 3.5 Å apart. The pairs that O bridges at over 140° are Co–O–Co at 3.73 Å (180°), all opposed.", "This is the lowest state found from eight collinear starts. The list's distances and energies, per Co, are from rougher runs with fewer k-points, on the structure relaxed from parallel spins. With the two compared states relaxed and with the full k-points, this state lies 62 meV per Co below parallel spins. The list leaves out further states, from −0.5 up.", "The electrons with a U may settle in several states, and this is the lowest that a search found in this cell. A run that starts from free atoms' orbitals, with high parallel spins, ends instead in another insulating state. That lies 22 meV per atom above the lowest state that a search of the orbitals finds, with both on a starting guess that a learned potential had relaxed and DFT hadn't."]}}